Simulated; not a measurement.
{"formula": "Mg4RuPtGe2", "space_group": "P-6m2", "property": "electric field gradients and quadrupole couplings", "method": {"name": "r²SCAN", "program": "dft", "known_error": "These runs use's own PAW data, which differ from the ground state's."}, "notes": ["The gradients are for atoms at rest. Vzz is the tensor's principal value of largest size. A coupling is the size of eQVzz/h, for the isotope's tabulated quadrupole moment Q (Stone, IAEA, INDC(NDS)-0833, 2021). A site's number counts its element's sites in the structure's order.", "Spin–orbit coupling is left out, which can move the gradients at and beside Pt. In our tests it moved some heavy elements' by next to nothing, and Bi's in Bi₂Se₃ by over half.", "We haven't compared a gradient at Pt with measurement, so the known error doesn't cover it."], "values": {"sites": {"Mg1": {"Vzz_1e21_V_per_m2": -1.06, "asymmetry": 0.0, "isotope": "25Mg", "quadrupole_coupling_size_MHz": 5.12, "highest_NQR_line_MHz": 1.54}, "Mg2": {"Vzz_1e21_V_per_m2": 0.37, "asymmetry": 0.0, "isotope": "25Mg", "quadrupole_coupling_size_MHz": 1.77, "highest_NQR_line_MHz": 0.532}, "Ru": {"Vzz_1e21_V_per_m2": -8.31, "asymmetry": 0.0, "isotope": "101Ru", "quadrupole_coupling_size_MHz": 92.4, "highest_NQR_line_MHz": 27.7}, "Pt": {"Vzz_1e21_V_per_m2": 7.69, "asymmetry": 0.0, "Vzz_axis": "along c"}, "Ge1": {"Vzz_1e21_V_per_m2": 18.4, "asymmetry": 0.0, "isotope": "73Ge", "quadrupole_coupling_size_MHz": 87.2, "highest_NQR_line_MHz": 14.5}, "Ge2": {"Vzz_1e21_V_per_m2": 14.8, "asymmetry": 0.0, "isotope": "73Ge", "quadrupole_coupling_size_MHz": 70.2, "highest_NQR_line_MHz": 11.7}}}, "structure": {"cell": {"a": 4.291, "c": 8.813}, "sites": [["Mg", "2g", 0, 0, 0.3302], ["Mg", "2h", "1/3", "2/3", 0.1648], ["Ru", "1a", 0, 0, 0], ["Pt", "1d", "1/3", "2/3", 0.5], ["Ge", "1e", "2/3", "1/3", 0], ["Ge", "1f", "2/3", "1/3", 0.5]], "relaxed_in": "r²SCAN", "starting_structure": "a calculated one from the Open Quantum Materials Database"}, "ground_state": {"method": "r²SCAN", "program": "dft", "energy_above_hull_meV_per_atom": 44, "magnetic_order": "none"}, "notes_on_the_results": {"notes": ["By Löwdin's projections in the DFT code, Pt's d orbitals hold 9.21 electrons, and dxy + dx²−y² − (dxz + dyz)/2 − dz² is −0.07, with z along the axis of Vzz. These counts move charge from anions to cations, so they compare only between sites with like neighbours, and to about 0.03 electron. A positive imbalance makes Vzz more positive, but uneven p orbitals, which aren't counted, often outweigh it.", "The gradient at Pt is what is left of large parts that cancel.", "At Mg1, Mg2, Ru, Ge1 and Ge2, a coarser mesh of k-points may change the gradient by up to a quarter, or by 0.04 × 10²¹ V/m² where it is small."]}, "run_times": {"this_property": ["r²SCAN single point with electric field gradients (8 atoms, 3,610 k-points): 1.8 min on 4 vCPUs (Intel Xeon).", "r²SCAN single point with electric field gradients on a coarser k-mesh as a check (8 atoms, 1,800 k-points): 65 s on 4 vCPUs (Intel Xeon).", "r²SCAN single point (8 atoms, 864 k-points): 23 s on 4 vCPUs (AMD EPYC).", "Together these used 13 vCPU-minutes."]}}